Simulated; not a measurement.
{"step": "H2O* + Br* → HBr* + OH*", "face": "W(110)", "about": "Part of a network of reactions for the thermal atomic layer deposition of W on itself. The slab was cut from the crystal at rev-vdW-DF2's lattice (a = 3.172 Å), and is 6.7 Å thick, with its lowest 50% of atoms held. In rev-vdW-DF2's tests of this slab with Cl, CO and an adatom, a finer k-mesh than the energies' moved an energy of adsorption by up to 0.04 eV (2.1%), a wider cell (where the site was the same) by 0.010 eV (0.5%), and more held layers by 0.02 eV (0.8%), where the percentages are of those energies' mean size.", "method": "Plane-wave PAW DFT in our DFT code. rev-vdW-DF2 made the structures and vibrations, from starts that learned potentials proposed, and r²SCAN+rVV10, optB88-vdW and RPBE are single points on those structures. optB88-vdW is close kin to rev-vdW-DF2, so their agreement shows little, and RPBE has no dispersion, so it binds large fragments too weakly. A star marks what is adsorbed. Each fragment is alone in its cell on a clean face, where a film that grows is crowded and rough. Energies are electronic, with no zero-point energy unless they say so. The slab is W64, with its lowest 32 atoms held, in a cell of 1.14 nm² by 22.5 Å, with a dipole correction. Its k-mesh is 3×3 for structures and 3×3 for energies, which are extrapolated from a Gaussian smearing of 0.2 eV. Each energy had a search for lower electronic states. rev-vdW-DF2's also tested for a magnet, and the other methods have spin only where it found one. Wavenumbers are with the slab held still, so by the reduced mass the stretch of a bond to one of its atoms is too low, by up to about half where that atom is much the lighter. Reactants and products are each at their lowest found, and apart, from runs that aren't among those timed here. Atoms count as bonded within 1.22 times the sum of their covalent radii plus 0.1 Å, and hollows of different stacking aren't told apart.", "search": "The learned potential PET-MAD began 36 scans and 80 guesses with the bonds half made, and refined the lowest, which it also tried at 24 other places. Another learned potential climbed from 32 copies of the lowest tops. DFT tried 4 of the lowest paths, and a lower one may exist. Moves between sites and conformers are taken to be faster than the step. One calculator jumped between all these structures, which is the likely cause of any warning on its trajectory's energy.", "known_errors": ["Against 15 barriers of small molecules on Ru, Rh, Ir and NiAl, derived from measurements (three are those of functionals that match molecular beams, one of them RPBE), the mean absolute error was 0.41 eV (46% of the mean size) in rev-vdW-DF2, 0.50 (55%) in r²SCAN+rVV10, 0.35 (39%) in optB88-vdW and 0.16 (18%) in RPBE. On average rev-vdW-DF2 put the 7 from the gas 0.56 eV (77%) too low, the 5 splittings on the surface 0.29 eV (31%) too low and the 3 recombinations 0.28 eV (22%) too high. In rev-vdW-DF2, 29 differences between them of over 0.2 eV (0.87 on average) were 58% off, and 86% had the right sign. So rev-vdW-DF2 missed our pass mark (0.2 eV and 25%, with differences under 50% off and 85% right in sign). RPBE met it. Trends between faces are barely tested. No measured case had a halogen, a precursor or a large ligand, or was on Mo or a silicide.", "A random 162 steps were searched again on PET-MAD alone, about three times as hard and from another seed. In rev-vdW-DF2 its top was over 0.1 eV lower (about 14% of a typical barrier) in 24, and that much higher in 11. Only 10 of the lower ones were converged saddles that lead to the products, and those were at most 0.5 eV lower.", "As a test of the program alone, VASP made r²SCAN+rVV10 single points on the same structures for 1099 steps of smaller fragments without spin. Its barriers differed from our DFT code's by a mean 0.004 eV (0.6% of their mean size), and by at most 0.03."], "outcome": "The top is a saddle that was converged on DFT's forces, with a negative curvature along its mode. DFT relaxations from its two sides gave the structures before and after it. Those could stop at 0.05 eV/Å, so either may be a shelf and no true minimum.", "top_above_the_reactants_eV": {"rev-vdW-DF2": 1.27, "r²SCAN+rVV10": 1.41, "optB88-vdW": 1.21, "RPBE": 1.3, "range": "0.20 eV, 15% of their mean size (0.20 eV without RPBE)"}, "reaction_energy_eV": {"rev-vdW-DF2": 1.18, "r²SCAN+rVV10": 1.27, "optB88-vdW": 1.14, "RPBE": 1.26, "range": "0.13 eV, 11% of their mean size (0.13 eV without RPBE)", "signs": "agree"}, "rates": {"about": "By transition-state theory, at kT/h over the highest in free energy of the top and the two sides, with no tunnelling, diffusion or count of equivalent paths. Where two fragments meet, a constant is per site, and is to be multiplied by both coverages. The adsorbate's atoms vibrate harmonically on a rigid slab, with imaginary modes and those under 50 cm⁻¹ raised to that, which understates the entropy of what is loosely bound.", "°C": [200, 300, 400], "forward": {"rev-vdW-DF2_zero_point_change_to_the_top_eV": -0.12, "rev-vdW-DF2_prefactor_over_the_top_at_300_°C_per_s": "4.1e+12", "log10_rate_constant_per_s": {"rev-vdW-DF2": [0.4, 2.5, 4.0], "r²SCAN+rVV10": [-1.1, 1.3, 3.0], "optB88-vdW": [1.0, 3.1, 4.5], "RPBE": [0.1, 2.3, 3.8], "range": [2.1, 1.8, 1.5], "range_without_RPBE": [2.1, 1.8, 1.5]}}, "backward": {"rev-vdW-DF2_zero_point_change_to_the_top_eV": 0.0, "rev-vdW-DF2_prefactor_over_the_top_at_300_°C_per_s": "4.0e+12", "log10_rate_constant_per_s": {"rev-vdW-DF2": [11.7, 11.9, 12.0], "r²SCAN+rVV10": [11.1, 11.4, 11.6], "optB88-vdW": [11.9, 12.0, 12.1], "RPBE": [12.2, 12.3, 12.4], "range": [1.1, 0.9, 0.8], "range_without_RPBE": [0.8, 0.6, 0.5]}}}, "in_rev-vdW-DF2": {"apart": {"H2O*": "O to 1 W", "Br*": "Br to 3 W", "HBr*": "Br to 1 W", "OH*": "O to 3 W"}, "along_the_path": {"before": {"eV_against_the_top_on_the_structures_mesh": -1.02, "parting_O1–H2_Å": 0.98, "forming_H2–Br4_Å": 2.75, "bonded": "O to 2 W; Br to 3 W"}, "top": {"eV_against_the_top_on_the_structures_mesh": 0.0, "parting_O1–H2_Å": 2.65, "forming_H2–Br4_Å": 1.46, "bonded": "O to 2 W; Br to 1 W"}, "after": {"eV_against_the_top_on_the_structures_mesh": -0.01, "parting_O1–H2_Å": 3.48, "forming_H2–Br4_Å": 1.46, "bonded": "O to 2 W; Br to 1 W"}}, "at_the_top": {"bonds_to_the_slab_Å": {"O1–W(s)": [2.15, 2.17], "Br4–W(s)": [2.76]}, "own_bonds_Å": {"O1–H3": 0.98, "H2–Br4": 1.46}, "bader_charge_e": -0.62, "bader_charges_e": {"O1": -1.18, "H2": 0.14, "H3": 0.54, "Br4": -0.12}, "work_function_eV": {"clean": 5.02, "with_it": 4.41}, "d_band_centre_of_the_bonded_atoms_when_clean_eV": 0.0, "largest_move_of_a_slab_atom_Å": 0.09, "wavenumbers_cm-1": "170i 26 50 95 151 252 410 438 648 719 2273 3530", "structure_Å": "O1 0.00 0.00 1.71; H2 -1.71 1.34 3.23; H3 0.08 -0.83 2.23; Br4 -1.93 2.72 2.80; W(s) 1.42 -0.06 0.07; W(s) -1.35 -0.04 0.04; W(s) -2.24 2.57 0.06"}}, "run_times": ["a search for a fragment's poses with the learned potential PET-MAD (67 atoms): 95 s on 16 vCPUs (AMD EPYC).", "a search for a step's saddles with the learned potential PET-MAD (68 atoms): 2,700 s on 16 vCPUs (Intel Xeon).", "rev-vdW-DF2 search for a saddle and its ends in our DFT code, with the learned potential PET-MAD choosing the steps, 2 runs (68 atoms): 467 to 2,776 s each on 16 vCPUs (AMD EPYC, Intel Xeon).", "rev-vdW-DF2 relaxation of a slab in our DFT code (64 atoms): 78 s on 16 vCPUs (Intel Xeon).", "rev-vdW-DF2 single point on a slab in our DFT code, with a search for lower electronic states, 3 runs (64 to 68 atoms): 35 to 337 s each on 16 vCPUs (AMD EPYC).", "r²SCAN+rVV10 single point on a slab in our DFT code, with a search for lower electronic states, 2 runs (64 to 68 atoms): 150 to 196 s each on 16 vCPUs (AMD EPYC, Intel Xeon).", "optB88-vdW single point on a slab in our DFT code, with a search for lower electronic states, 2 runs (64 to 68 atoms): 53 to 75 s each on 16 vCPUs (AMD EPYC).", "RPBE single point on a slab in our DFT code, with a search for lower electronic states, 2 runs (64 to 68 atoms): 36 to 52 s each on 16 vCPUs (AMD EPYC).", "searches for saddles and their ends with a learned potential, and not DFT (68 atoms): 26 s on one shared H100.", "rev-vdW-DF2 force constants of an adsorbate by finite differences in our DFT code (68 atoms): 1,056 s on 16 vCPUs (Intel Xeon)."]}